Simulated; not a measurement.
{"formula": "C2H7N11", "space_group": "P-1", "property": "orbital make-up of the electronic states", "method": {"name": "r²SCAN+rVV10, with Löwdin's projections of the states", "program": "our DFT code", "known_error": "In our tests on 61 crystals, our DFT code and VASP agreed within 0.05 eV on a centre and 1 point on a share nine times in ten, but another choice of orbitals often changes a share by 10 to 60% of itself, and typically moves a centre by 0.1 eV, or by 0.3 for an early metal's d and 0.7 for a metal's p."}, "notes": ["Our DFT code projects the states on free atoms' orbitals, made orthogonal by Löwdin's method, and our own script averages over energy, so counts and shares are approximate.", "A shell's centre is the mean energy of the middle 80% of its filled states, over all its element's atoms, and its marks are the means around their 10% and 90% points. Its count includes its share of the bonds, so a formally empty shell has one too.", "Energies are from the valence-band top, and states are counted down to −12 eV. A shell may have gaps between its marks, so its centre is a mean and needn't be a level. Weight in a distant band can pull a mark far out, and the centre too.", "The shares of the highest filled and the lowest empty state are means over any states that are degenerate with them. Those within 0.3 eV can differ, since a flatter band nearby can outweigh that state.", "The rest of the states lies in shells that aren't named, such as most elements' outer s, or in no orbital, as between the atoms.", "The remaining notes are on the crystal's structure and ground state.", "In a crystal of molecules, the gap in r²SCAN+rVV10 was typically 35 to 45% narrower than by G₀W₀ in our tests."], "caution": "Some of these results are doubtful; see the notes after them.", "values": {"filled_shells": {"C 2p": {"electrons_per_atom": 1.9, "centre_eV": -6.14, "lower_mark_eV": -10.1, "upper_mark_eV": -1.6}, "H 1s": {"electrons_per_atom": 0.5, "centre_eV": -7.46, "lower_mark_eV": -10.1, "upper_mark_eV": -4.2}, "N 2p": {"electrons_per_atom": 3.4, "centre_eV": -4.51, "lower_mark_eV": -9.1, "upper_mark_eV": -0.6}}, "shares_within_0.3_eV_of_the_valence_band_top_percent": {"N 2p": 89, "C 2p": 9, "H 1s": 1, "the rest": 1}, "shares_within_0.3_eV_of_the_conduction_band_bottom_percent": {"N 2p": 88, "C 2p": 2, "H 1s": 1, "the rest": 9}, "shares_of_the_highest_filled_state_percent": {"N 2p": 89, "C 2p": 9, "H 1s": 1, "the rest": 1}, "shares_of_the_lowest_empty_state_percent": {"N 2p": 88, "H 1s": 2, "C 2p": 1, "the rest": 9}}, "structure": {"cell": {"a": 9.727, "b": 9.523, "c": 9.682, "alpha": 73.39, "beta": 74.93, "gamma": 63.59}, "sites": [["C", "2i", 0.0525, 0.2811, 0.4752], ["C", "2i", 0.1239, 0.8044, 0.7505], ["C", "2i", 0.1993, 0.7064, 0.1267], ["C", "2i", 0.4172, 0.1151, 0.1213], ["H", "2i", 0.0122, 0.9694, 0.3395], ["H", "2i", 0.0263, 0.6518, 0.8789], ["H", "2i", 0.0553, 0.5925, 0.2377], ["H", "2i", 0.113, 0.0867, 0.2288], ["H", "2i", 0.1321, 0.207, 0.9136], ["H", "2i", 0.1409, 0.1398, 0.771], ["H", "2i", 0.119, 0.9372, 0.0125], ["H", "2i", 0.2295, 0.5742, 0.8555], ["H", "2i", 0.2471, 0.935, 0.6295], ["H", "2i", 0.3214, 0.8365, 0.0139], ["H", "2i", 0.3158, 0.4784, 0.2316], ["H", "2i", 0.4308, 0.5856, 0.1345], ["H", "2i", 0.4504, 0.7412, 0.7722], ["H", "2i", 0.4668, 0.6787, 0.6249], ["N", "2i", 0.0104, 0.0745, 0.2765], ["N", "2i", 0.0621, 0.6942, 0.1687], ["N", "2i", 0.0734, 0.172, 0.8662], ["N", "2i", 0.0917, 0.389, 0.3715], ["N", "2i", 0.0952, 0.7177, 0.4713], ["N", "2i", 0.127, 0.6647, 0.8314], ["N", "2i", 0.1754, 0.1596, 0.5288], ["N", "2i", 0.2069, 0.5997, 0.517], ["N", "2i", 0.2119, 0.8389, 0.045], ["N", "2i", 0.2192, 0.2913, 0.0315], ["N", "2i", 0.2472, 0.3292, 0.3616], ["N", "2i", 0.2554, 0.8257, 0.6926], ["N", "2i", 0.2681, 0.1504, 0.125], ["N", "2i", 0.2973, 0.1942, 0.4541], ["N", "2i", 0.3202, 0.5017, 0.548], ["N", "2i", 0.3253, 0.5814, 0.1692], ["N", "2i", 0.3346, 0.3358, 0.9746], ["N", "2i", 0.3982, 0.7021, 0.7218], ["N", "2i", 0.4134, 0.8069, 0.37], ["N", "2i", 0.4627, 0.2259, 0.0299], ["N", "2i", 0.4583, 0.8937, 0.2881], ["N", "2i", 0.4799, 0.0202, 0.7991]], "relaxed_in": "r²SCAN+rVV10", "starting_structure": "a measured one from the Crystallography Open Database"}, "ground_state": {"method": "r²SCAN+rVV10", "program": "our DFT code", "energy_above_hull_meV_per_atom": 270, "magnetic_order": "none"}, "notes_on_the_results": {"notes": ["What a shell has below the lowest energy that is counted, as in the 2s bands of N, O and F, is left out, so its count can be short. That limit may run through a band here, so the marks and centres of C 2p and H 1s may depend on it.", "The remaining notes are on the crystal's structure and ground state.", "Its volume ends 6% smaller than in the measured structure from which it began. The calculation leaves out thermal and zero-point expansion."]}, "run_times": {"this_property": ["Our DFT code, r²SCAN+rVV10 single point with density of states (80 atoms, 3×3×3 k-mesh, 294-point k-mesh for the density of states): 3.3 min on 16 vCPUs (AMD EPYC)."]}}